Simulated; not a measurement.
{"material": "Hf₃Si₂ on diamond(001)", "family": "contacts to diamond", "design": {"semiconductor": "diamond", "face": "(001)", "contact": "Hf3Si2", "termination": null}, "name": "Hf₃Si₂ on diamond(001)", "semiconductor": "diamond", "semiconductor_face": "(001)", "contact": "Hf3Si2", "contact_structure": "U₃Si₂ type", "contact_space_group": "P4/mbm", "spin": "none, so any magnetic order is left out", "terminating_element": null, "segregated_element": null, "method": "Periodic cells of alternating semiconductor and contact, each with two interfaces and its own orientation of the contact, which takes the strain. The learned potential PET-MAD chose each cell's endings and arrangement. Our DFT code then relaxed all but the semiconductor's middle in r²SCAN (PAW, 480 eV). A barrier joins r²SCAN's Fermi level to the bulk's HSE06 band edges through the electrostatic potential in that middle, with spin–orbit coupling in the valence edge. It and the interface energy are means of the cell's two interfaces. The interface energy is against the bulk semiconductor and the strained contact, whose strain energy is the learned potential's, at the chemical potentials given, which are in the middle of any range that is left free, and against the pure element for any added atoms. That with no reservoir has each cell at the potentials that favour it least, of those that the two crystals allow. A relaxation has settled once its forces are under 0.12 eV/Å and the next step promises under 0.03 eV, or once they are under 0.35 eV/Å and two steps have gained under 0.03 eV.", "check_against_measurements": {"summary": "This method failed its comparison with measurements on such contacts. Against published hole barriers of 38 contacts on bare or terminated diamond, it was 0.62 eV off (root mean square), and 0.31 eV too high on average. The difference between two contacts or terminations was 0.66 eV off, which ties with the 0.67 eV of predicting none. Compounds and interface energies are unchecked. That comparison came before terminated faces were made to keep their order, and a rerun of most of those cases was no better. The calculated gap is 5.30 eV, against a measured 5.47 (as quoted by Baumann and Nemanich, Journal of Applied Physics 83, 2072, 1998). So these values are this method's, and aren't known to be a real contact's.", "properties": {}}, "notes": ["with one cell, the barrier is that of the arrangement found, and another search could give a different one", "every interface is clean and at 0 K; the search lets the outer 3 to 4 Å of each crystal mix, which for a reactive metal can take up most or all of the contact, as that may be only 11 Å thick", "the search is short and can miss the lowest arrangement, and the barriers have no image lowering or band bending", "the k-mesh is shifted to leave out the zone's centre, so states at a band's very edge aren't sampled; a negative barrier means that the Fermi level lies in the band, and its size is rough", "VASP supplied the band edges' small steps from the k-mesh to the true extrema, and the spin–orbit shift"], "electron_barrier_eV": 3.69, "hole_barrier_eV": 1.61, "hse06_band_gap_eV": 5.3, "interface_energy_J_per_m2": 3.46, "interface_energy_with_no_reservoir_J_per_m2": 3.91, "values_are": "means over the cells", "cells_without_a_result": 0, "barrier_standard_error_eV": 0.14, "barrier_standard_error_is": "from the 0.14 eV by which such a contact's cells usually scatter", "chemical_potentials_against_the_elements_eV": {"C": 0.0, "Hf": -0.7, "Si": -1.05}, "cells": [{"contact_face": "(001)", "contact_strains_percent": [1.7, 1.7], "area_angstrom2": 50.7, "formula": "C176Hf28Si16", "electron_barrier_eV": 3.69, "hole_barrier_eV": 1.61, "interface_energy_J_per_m2": 3.46, "k_mesh": [4, 4, 1], "largest_force_eV_per_angstrom": 0.292, "relaxation_settled": true, "thickest_mixed_layer_angstrom": 0.0, "contact_atoms": 44, "contact_atoms_over_3.6_angstrom_from_the_semiconductors": 36, "structure_from_the_learned_potential": {"lattice_angstrom": [[5.035, 5.035, 0.0], [-5.035, 5.035, 0.0], [-2.524, 1.258, 36.59]], "species": ["Hf", "Hf", "Si", "Si", "Si", "Si", "Hf", "Hf", "Hf", "Hf", "C", "C", "C", "C", "C", "C", "C", "C", "C", "C", "C", "C", "C", "C", "C", "C", "C", "C", "C", "C", "C", "C", "C", "C", "C", "C", "C", "C", "C", "C", "C", "C", "C", "C", "C", "C", "C", "C", "C", "C", "C", "C", "C", "C", "C", "C", "C", "C", "C", "C", "C", "C", "C", "C", "C", "C", "C", "C", "C", "C", "C", "C", "C", "C", "C", "C", "C", "C", "C", "C", "C", "C", "C", "C", "C", "C", "C", "C", "C", "C", "C", "C", "C", "C", "C", "C", "C", "C", "C", "C", "C", "C", "C", "C", "C", "C", "C", "C", "C", "C", "C", "C", "C", "C", "C", "C", "C", "C", "C", "C", "C", "C", "C", "C", "C", "C", "C", "C", "C", "C", "C", "C", "C", "C", "C", "C", "C", "C", "C", "C", "C", "C", "C", "C", "C", "C", "C", "C", "C", "C", "C", "C", "C", "C", "C", "C", "C", "C", "C", "C", "C", "C", "C", "C", "C", "C", "C", "C", "C", "C", "C", "C", "C", "C", "C", "C", "C", "C", "C", "C", "C", "C", "C", "C", "C", "C", "Hf", "Hf", "Hf", "Hf", "Si", "Si", "Si", "Si", "Hf", "Hf", "Hf", "Hf", "Hf", "Hf", "Si", "Si", "Si", "Si", "Hf", "Hf", "Hf", "Hf", "Hf", "Hf", "Si", "Si", "Si", "Si", "Hf", "Hf", "Hf", "Hf", "Hf", "Hf"], "cartesian_positions_angstrom": [[-2.516, 5.035, -12.572], [2.521, 5.036, -12.572], [0.003, 3.75, -12.395], [0.004, 1.286, -12.395], [1.193, 7.553, -12.352], [-1.185, 7.554, -12.35], [1.861, 2.517, -10.602], [-1.852, 2.512, -10.607], [0.006, 5.562, -10.414], [0.002, 9.551, -10.41], [3.388, 3.765, -8.872], [-1.646, 6.302, -8.871], [-3.378, 3.766, -8.878], [1.654, 6.299, -8.876], [-1.648, 3.799, -8.84], [3.389, 6.274, -8.836], [-3.382, 6.274, -8.836], [1.652, 3.802, -8.836], [-1.344, 7.552, -8.031], [1.35, 7.556, -8.035], [3.69, 5.033, -8.03], [-1.344, 5.037, -8.03], [-3.68, 5.032, -8.037], [1.361, 5.04, -8.028], [-1.328, 2.52, -8.017], [1.344, 2.518, -8.019], [0.002, 7.552, -7.205], [0.009, 5.044, -7.196], [0.008, 2.516, -7.204], [0.003, 10.071, -7.192], [2.529, 2.514, -7.035], [-2.513, 2.524, -7.032], [-2.512, 5.038, -7.028], [2.525, 5.038, -7.024], [0.003, 6.296, -6.277], [-0.001, 1.255, -6.278], [0.01, 8.813, -6.284], [-0.004, 3.781, -6.289], [-2.51, 6.291, -6.176], [2.518, 3.78, -6.186], [-2.505, 3.777, -6.182], [2.518, 6.298, -6.178], [-1.248, 1.25, -5.338], [1.252, 1.261, -5.336], [1.244, 3.775, -5.344], [-1.24, 8.813, -5.349], [1.249, 6.29, -5.328], [-1.242, 3.776, -5.331], [-1.239, 6.303, -5.332], [1.258, 8.813, -5.337], [-1.245, 7.565, -4.454], [-1.246, 5.04, -4.451], [1.246, 7.556, -4.454], [1.245, 5.027, -4.454], [-1.245, 2.51, -4.445], [1.245, 2.52, -4.448], [-3.788, 5.038, -4.447], [3.79, 5.025, -4.446], [0.0, 0.0, -3.561], [0.0, 2.518, -3.561], [-2.518, 2.518, -3.561], [-2.518, 5.036, -3.561], [2.518, 2.518, -3.561], [2.518, 5.036, -3.561], [0.0, 5.036, -3.561], [0.0, 7.553, -3.561], [0.0, 1.259, -2.67], [0.0, 3.777, -2.67], [-2.518, 3.777, -2.67], [-2.518, 6.294, -2.67], [2.518, 3.777, -2.67], [2.518, 6.294, -2.67], [0.0, 6.294, -2.67], [0.0, 8.812, -2.67], [-3.777, 3.777, -1.78], [1.259, 1.259, -1.78], [-1.259, 1.259, -1.78], [-1.259, 3.777, -1.78], [-1.259, 6.294, -1.78], [3.777, 3.777, -1.78], [1.259, 3.777, -1.78], [1.259, 6.294, -1.78], [-3.777, 5.036, -0.89], [1.259, 2.518, -0.89], [-1.259, 2.518, -0.89], [-1.259, 5.036, -0.89], [-1.259, 7.553, -0.89], [3.777, 5.036, -0.89], [1.259, 5.036, -0.89], [1.259, 7.553, -0.89], [-2.518, 2.518, 0.0], [-2.518, 5.036, 0.0], [0.0, 0.0, 0.0], [0.0, 2.518, 0.0], [0.0, 5.036, 0.0], [0.0, 7.553, 0.0], [2.518, 2.518, 0.0], [2.518, 5.036, 0.0], [-2.518, 3.777, 0.89], [-2.518, 6.294, 0.89], [0.0, 1.259, 0.89], [0.0, 3.777, 0.89], [0.0, 6.294, 0.89], [0.0, 8.812, 0.89], [2.518, 3.777, 0.89], [2.518, 6.294, 0.89], [-1.259, 1.259, 1.78], [-1.259, 3.777, 1.78], [-3.777, 3.777, 1.78], [1.259, 1.259, 1.78], [1.259, 3.777, 1.78], [1.259, 6.294, 1.78], [-1.259, 6.294, 1.78], [3.777, 3.777, 1.78], [-1.259, 2.518, 2.67], [-1.259, 5.036, 2.67], [-3.777, 5.036, 2.67], [1.259, 2.518, 2.67], [1.259, 5.036, 2.67], [1.259, 7.553, 2.67], [-1.259, 7.553, 2.67], [3.777, 5.036, 2.67], [0.0, 0.0, 3.561], [0.0, 2.518, 3.561], [-2.518, 2.518, 3.561], [-2.518, 5.036, 3.561], [2.518, 2.518, 3.561], [2.518, 5.036, 3.561], [0.0, 5.036, 3.561], [0.0, 7.553, 3.561], [-2.519, 6.292, 4.44], [2.516, 3.776, 4.444], [-2.525, 3.78, 4.442], [2.515, 6.292, 4.445], [-0.007, 8.807, 4.451], [-0.001, 1.261, 4.451], [-0.001, 3.78, 4.452], [0.0, 6.294, 4.45], [3.759, 3.78, 5.337], [-1.275, 3.776, 5.334], [-3.764, 6.301, 5.332], [-3.767, 3.786, 5.336], [1.268, 6.293, 5.338], [-1.274, 6.295, 5.334], [1.269, 3.771, 5.336], [3.762, 6.297, 5.336], [-1.273, 7.553, 6.221], [1.269, 2.519, 6.227], [-1.279, 5.036, 6.226], [-1.279, 2.515, 6.224], [-3.768, 5.045, 6.225], [1.266, 7.56, 6.223], [3.759, 5.037, 6.224], [1.267, 5.035, 6.226], [-0.008, 5.035, 7.072], [-0.003, 10.069, 7.068], [-0.003, 7.556, 7.067], [-0.005, 2.52, 7.071], [2.511, 7.55, 7.164], [2.511, 5.032, 7.168], [-2.522, 5.038, 7.165], [2.516, 2.514, 7.164], [-0.001, 1.256, 7.911], [-0.003, 6.297, 7.911], [-0.003, 3.778, 7.92], [-0.006, 8.812, 7.917], [2.52, 6.29, 8.083], [-2.522, 6.298, 8.083], [-2.52, 3.778, 8.083], [2.515, 3.774, 8.092], [-1.186, 3.773, 8.908], [1.176, 8.807, 8.905], [-1.167, 1.253, 8.917], [1.165, 1.263, 8.917], [1.166, 6.291, 8.91], [-1.17, 6.299, 8.914], [1.166, 3.776, 8.917], [-1.172, 8.81, 8.914], [0.86, 7.525, 9.727], [-0.867, 5.059, 9.722], [-4.174, 5.058, 9.728], [-0.864, 2.491, 9.726], [0.865, 2.525, 9.761], [4.166, 5.019, 9.757], [0.863, 5.029, 9.755], [-0.871, 7.564, 9.755], [2.515, 5.772, 11.292], [-2.516, 6.819, 11.299], [0.662, 8.81, 11.489], [-0.674, 3.778, 11.489], [3.704, 3.775, 13.234], [1.323, 3.777, 13.234], [-2.522, 2.54, 13.28], [-2.524, 5.011, 13.282], [-0.006, 6.294, 13.456], [-0.007, 1.257, 13.458], [-0.765, 3.776, 15.107], [0.758, 8.812, 15.108], [-2.522, 7.078, 15.116], [2.513, 5.508, 15.116], [3.753, 3.775, 16.934], [-2.522, 5.013, 16.924], [1.277, 3.776, 16.934], [-2.521, 2.538, 16.925], [-0.006, 6.293, 16.9], [-0.005, 1.258, 16.898], [-0.776, 3.777, 18.736], [0.769, 8.813, 18.736], [-2.521, 7.06, 18.737], [2.515, 5.526, 18.737], [3.753, 3.775, 20.538], [-2.521, 5.013, 20.548], [1.278, 3.776, 20.539], [-2.52, 2.539, 20.548], [-0.005, 6.293, 20.575], [-0.004, 1.258, 20.576], [-0.762, 3.776, 22.364], [0.759, 8.812, 22.363], [-2.52, 7.076, 22.358], [2.515, 5.51, 22.358]]}, "structure_relaxed_in_r2scan": {"lattice_angstrom": [[5.035, 5.035, 0.0], [-5.035, 5.035, 0.0], [-2.52, 1.263, 36.279]], "species": ["Hf", "Hf", "Si", "Si", "Si", "Si", "Hf", "Hf", "Hf", "Hf", "C", "C", "C", "C", "C", "C", "C", "C", "C", "C", "C", "C", "C", "C", "C", "C", "C", "C", "C", "C", "C", "C", "C", "C", "C", "C", "C", "C", "C", "C", "C", "C", "C", "C", "C", "C", "C", "C", "C", "C", "C", "C", "C", "C", "C", "C", "C", "C", "C", "C", "C", "C", "C", "C", "C", "C", "C", "C", "C", "C", "C", "C", "C", "C", "C", "C", "C", "C", "C", "C", "C", "C", "C", "C", "C", "C", "C", "C", "C", "C", "C", "C", "C", "C", "C", "C", "C", "C", "C", "C", "C", "C", "C", "C", "C", "C", "C", "C", "C", "C", "C", "C", "C", "C", "C", "C", "C", "C", "C", "C", "C", "C", "C", "C", "C", "C", "C", "C", "C", "C", "C", "C", "C", "C", "C", "C", "C", "C", "C", "C", "C", "C", "C", "C", "C", "C", "C", "C", "C", "C", "C", "C", "C", "C", "C", "C", "C", "C", "C", "C", "C", "C", "C", "C", "C", "C", "C", "C", "C", "C", "C", "C", "C", "C", "C", "C", "C", "C", "C", "C", "C", "C", "C", "C", "C", "C", "Hf", "Hf", "Hf", "Hf", "Si", "Si", "Si", "Si", "Hf", "Hf", "Hf", "Hf", "Hf", "Hf", "Si", "Si", "Si", "Si", "Hf", "Hf", "Hf", "Hf", "Hf", "Hf", "Si", "Si", "Si", "Si", "Hf", "Hf", "Hf", "Hf", "Hf", "Hf"], "cartesian_positions_angstrom": [[-2.517, 5.034, -12.471], [2.518, 5.034, -12.471], [0.0, 3.759, -12.307], [0.0, 1.273, -12.307], [1.2, 7.552, -12.304], [-1.199, 7.552, -12.304], [1.857, 2.516, -10.577], [-1.857, 2.516, -10.577], [0.001, 5.689, -10.445], [0.0, 9.414, -10.445], [3.378, 3.77, -8.872], [-1.656, 6.299, -8.871], [-3.378, 3.77, -8.87], [1.657, 6.3, -8.869], [-1.68, 3.808, -8.841], [3.355, 6.26, -8.841], [-3.354, 6.26, -8.84], [1.681, 3.808, -8.84], [-1.342, 7.553, -8.03], [1.338, 7.553, -8.029], [3.683, 5.03, -8.024], [-1.353, 5.039, -8.024], [-3.685, 5.03, -8.022], [1.353, 5.038, -8.022], [-1.336, 2.516, -8.03], [1.336, 2.517, -8.028], [-0.002, 7.551, -7.209], [-0.001, 5.041, -7.206], [-0.0, 2.519, -7.212], [-0.001, 10.07, -7.202], [2.523, 2.516, -7.043], [-2.524, 2.52, -7.045], [-2.518, 5.034, -7.024], [2.519, 5.037, -7.023], [0.002, 6.296, -6.279], [-0.003, 1.259, -6.285], [-0.002, 8.809, -6.283], [-0.002, 3.781, -6.288], [-2.52, 6.294, -6.182], [2.511, 3.775, -6.185], [-2.518, 3.776, -6.181], [2.516, 6.298, -6.184], [-1.249, 1.259, -5.34], [1.244, 1.262, -5.342], [1.242, 3.774, -5.341], [-1.251, 8.812, -5.344], [1.247, 6.296, -5.337], [-1.246, 3.775, -5.34], [-1.247, 6.297, -5.34], [1.244, 8.814, -5.34], [-1.245, 7.556, -4.451], [-1.246, 5.036, -4.452], [1.246, 7.556, -4.451], [1.246, 5.034, -4.451], [-1.245, 2.517, -4.451], [1.245, 2.517, -4.45], [-3.79, 5.038, -4.451], [3.79, 5.034, -4.451], [0.0, 0.0, -3.561], [0.0, 2.518, -3.561], [-2.518, 2.518, -3.561], [-2.518, 5.036, -3.561], [2.518, 2.518, -3.561], [2.518, 5.036, -3.561], [0.0, 5.036, -3.561], [0.0, 7.553, -3.561], [0.0, 1.259, -2.67], [0.0, 3.777, -2.67], [-2.518, 3.777, -2.67], [-2.518, 6.294, -2.67], [2.518, 3.777, -2.67], [2.518, 6.294, -2.67], [0.0, 6.294, -2.67], [0.0, 8.812, -2.67], [-3.777, 3.777, -1.78], [1.259, 1.259, -1.78], [-1.259, 1.259, -1.78], [-1.259, 3.777, -1.78], [-1.259, 6.294, -1.78], [3.777, 3.777, -1.78], [1.259, 3.777, -1.78], [1.259, 6.294, -1.78], [-3.777, 5.036, -0.89], [1.259, 2.518, -0.89], [-1.259, 2.518, -0.89], [-1.259, 5.036, -0.89], [-1.259, 7.553, -0.89], [3.777, 5.036, -0.89], [1.259, 5.036, -0.89], [1.259, 7.553, -0.89], [-2.518, 2.518, 0.0], [-2.518, 5.036, 0.0], [0.0, 0.0, 0.0], [0.0, 2.518, 0.0], [0.0, 5.036, 0.0], [0.0, 7.553, 0.0], [2.518, 2.518, 0.0], [2.518, 5.036, 0.0], [-2.518, 3.777, 0.89], [-2.518, 6.294, 0.89], [0.0, 1.259, 0.89], [0.0, 3.777, 0.89], [0.0, 6.294, 0.89], [0.0, 8.812, 0.89], [2.518, 3.777, 0.89], [2.518, 6.294, 0.89], [-1.259, 1.259, 1.78], [-1.259, 3.777, 1.78], [-3.777, 3.777, 1.78], [1.259, 1.259, 1.78], [1.259, 3.777, 1.78], [1.259, 6.294, 1.78], [-1.259, 6.294, 1.78], [3.777, 3.777, 1.78], [-1.259, 2.518, 2.67], [-1.259, 5.036, 2.67], [-3.777, 5.036, 2.67], [1.259, 2.518, 2.67], [1.259, 5.036, 2.67], [1.259, 7.553, 2.67], [-1.259, 7.553, 2.67], [3.777, 5.036, 2.67], [0.0, 0.0, 3.561], [0.0, 2.518, 3.561], [-2.518, 2.518, 3.561], [-2.518, 5.036, 3.561], [2.518, 2.518, 3.561], [2.518, 5.036, 3.561], [0.0, 5.036, 3.561], [0.0, 7.553, 3.561], [-2.52, 6.294, 4.445], [2.517, 3.777, 4.445], [-2.516, 3.777, 4.445], [2.521, 6.294, 4.445], [0.003, 8.812, 4.456], [-0.001, 1.259, 4.456], [-0.001, 3.777, 4.456], [0.001, 6.294, 4.456], [3.763, 3.771, 5.338], [-1.273, 3.782, 5.343], [-3.764, 6.29, 5.342], [-3.759, 3.772, 5.341], [1.275, 6.293, 5.339], [-1.274, 6.297, 5.338], [1.272, 3.776, 5.34], [3.763, 6.29, 5.344], [-1.277, 7.553, 6.234], [1.272, 2.516, 6.228], [-1.272, 5.041, 6.232], [-1.272, 2.52, 6.227], [-3.763, 5.03, 6.23], [1.273, 7.55, 6.232], [3.763, 5.028, 6.23], [1.276, 5.034, 6.23], [0.002, 5.032, 7.071], [0.001, 10.069, 7.072], [-0.001, 7.554, 7.071], [-0.002, 2.518, 7.071], [2.521, 7.553, 7.174], [2.52, 5.037, 7.175], [-2.518, 5.028, 7.176], [2.513, 2.515, 7.176], [0.001, 1.258, 7.913], [-0.001, 6.293, 7.911], [0.009, 3.775, 7.933], [-0.01, 8.811, 7.933], [2.516, 6.296, 8.096], [-2.516, 6.288, 8.094], [-2.518, 3.772, 8.107], [2.518, 3.776, 8.096], [-1.178, 3.777, 8.918], [1.178, 8.813, 8.918], [-1.166, 1.256, 8.912], [1.167, 1.264, 8.912], [1.163, 6.29, 8.913], [-1.165, 6.3, 8.913], [1.18, 3.776, 8.92], [-1.18, 8.814, 8.92], [0.836, 7.521, 9.73], [-0.836, 5.069, 9.73], [-4.198, 5.07, 9.73], [-0.838, 2.485, 9.731], [0.86, 2.523, 9.76], [4.175, 5.032, 9.76], [0.861, 5.029, 9.76], [-0.861, 7.561, 9.76], [2.517, 5.641, 11.335], [-2.518, 6.953, 11.336], [0.658, 8.814, 11.467], [-0.661, 3.778, 11.467], [3.716, 3.779, 13.195], [1.317, 3.779, 13.195], [-2.519, 2.536, 13.197], [-2.519, 5.022, 13.196], [-0.001, 6.296, 13.361], [-0.001, 1.261, 13.361], [-0.79, 3.779, 15.016], [0.787, 8.814, 15.016], [-2.519, 7.08, 15.024], [2.516, 5.513, 15.024], [3.773, 3.779, 16.805], [-2.519, 5.034, 16.807], [1.26, 3.779, 16.805], [-2.519, 2.523, 16.807], [-0.001, 6.297, 16.761], [-0.001, 1.261, 16.761], [-0.775, 3.779, 18.585], [0.772, 8.814, 18.585], [-2.519, 7.072, 18.585], [2.516, 5.521, 18.585], [3.773, 3.779, 20.365], [-2.519, 5.034, 20.363], [1.26, 3.779, 20.365], [-2.519, 2.523, 20.363], [-0.001, 6.297, 20.409], [-0.001, 1.261, 20.409], [-0.79, 3.779, 22.154], [0.787, 8.814, 22.154], [-2.519, 7.08, 22.145], [2.516, 5.513, 22.145]]}}], "notes_on_the_results": {"notes": ["the search could add or remove atoms at the chemical potentials given, as if from a reservoir, and the interface energy includes what that gained; had the two crystals been their only source, with pure elements left over, the same cells would give 3.91 J/m², or less if those elements reacted in turn"]}, "run_times": ["structure search with the learned potential PET-MAD, 2 runs (204 to 220 atoms): 748 to 777 s each on 16 vCPUs (Intel Xeon).", "r²SCAN relaxation in our DFT code (220 atoms): 466 s on 16 vCPUs (AMD EPYC).", "r²SCAN single point in our DFT code (220 atoms): 641 s on 16 vCPUs (AMD EPYC)."]}